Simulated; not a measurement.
{"formula": "NiPdAgIn", "space_group": "F-43m", "property": "orbital make-up of the electronic states", "method": {"name": "r²SCAN, with Löwdin's projections of the states", "program": "our DFT code", "known_error": "In our tests on 61 crystals, our DFT code and VASP agreed within 0.05 eV on a centre and 1 point on a share nine times in ten, but another choice of orbitals often changes a share by 10 to 60% of itself, and typically moves a centre by 0.1 eV, or by 0.3 for an early metal's d and 0.7 for a metal's p."}, "notes": ["Our DFT code projects the states on free atoms' orbitals, made orthogonal by Löwdin's method, and our own script averages over energy, so counts and shares are approximate.", "A shell's centre is the mean energy of the middle 80% of its filled states, over all its element's atoms, and its marks are the means around their 10% and 90% points. Its count includes its share of the bonds, so a formally empty shell has one too.", "Energies are from the Fermi level, and states are counted down to −12 eV, or −17 for In 5s and In 5p. A shell may have gaps between its marks, so its centre is a mean and needn't be a level. Weight in a distant band can pull a mark far out, and the centre too.", "Densities of states are of both spins, and are converged to about 5%, except beside narrow peaks and in dips. Those at the Fermi level are averaged over about 0.1 eV, so beside a steep edge they take in its tail.", "The rest of the states lies in shells that aren't named, such as most elements' outer s, or in no orbital, as between the atoms. Most metals' empty p shells aren't projected on, so their neighbours' counts and shares take in part of that weight.", "These states are calculated without spin–orbit coupling, which would split In 5p."], "structure": {"cell": {"a": 6.29}, "sites": [["Ni", "4a", 0, 0, 0], ["Pd", "4b", 0.5, 0.5, 0.5], ["Ag", "4c", 0.25, 0.25, 0.25], ["In", "4d", 0.75, 0.75, 0.75]], "relaxed_in": "r²SCAN", "starting_structure": "a calculated one from the Open Quantum Materials Database"}, "values": {"filled_shells": {"Ni 3d": {"electrons_per_atom": 9.0, "centre_eV": -1.24, "lower_mark_eV": -2.5, "upper_mark_eV": -0.7}, "Pd 4d": {"electrons_per_atom": 9.4, "centre_eV": -3.08, "lower_mark_eV": -5.2, "upper_mark_eV": -1.6}, "Ag 4d": {"electrons_per_atom": 9.8, "centre_eV": -4.92, "lower_mark_eV": -5.8, "upper_mark_eV": -2.7}, "In 5s": {"electrons_per_atom": 1.2, "centre_eV": -6.34, "lower_mark_eV": -8.2, "upper_mark_eV": -2.1}, "In 5p": {"electrons_per_atom": 2.4, "centre_eV": -3.5, "lower_mark_eV": -6.2, "upper_mark_eV": -0.8}}, "states_at_the_fermi_level_per_eV_per_atom": 0.48, "mean_states_per_eV_per_atom_in_ranges_from_the_fermi_level": {"−1.5 to 0 eV": 1.39, "−0.3 to 0 eV": 0.57, "0 to 0.3 eV": 0.43, "0 to 1.5 eV": 0.34}, "shares_at_the_fermi_level_percent": {"Ni 3d": 43, "In 5p": 23, "Pd 4d": 14, "In 5s": 3, "Ag 4d": 3, "the rest": 13}, "states_at_the_fermi_level_per_eV_per_atom_of_its_element": {"Ni 3d": 0.83, "Pd 4d": 0.27, "Ag 4d": 0.061, "In 5s": 0.064, "In 5p": 0.45}}, "ground_state": {"method": "r²SCAN", "program": "our DFT code", "energy_above_hull_meV_per_atom": 128, "magnetic_order": "none"}, "notes_on_the_results": {"notes": ["Within 1.5 eV of the Fermi level the density of states, per eV and atom and averaged over about 0.1 eV, is highest (3.50) at −1.00 eV. It stays above half of that from −1.18 to −0.83 eV. Within 1.5 eV of the Fermi level it is lowest (0.26) at the upper end of that range."]}, "run_times": {"this_property": ["Our DFT code, r²SCAN single point with density of states (4 atoms, 10×10×10 k-mesh, 18×18×18 k-mesh for the density of states): 46 s on 4 vCPUs (Intel Xeon)."]}}